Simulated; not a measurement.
{"formula": "Mo0.933Si0.067Te2", "space_group": "P6_3/mmc", "property": "random alloy", "of": {"alloy": "Mo1-xSixTe2", "x": 0.067}, "method": {"name": "r²SCAN+rVV10 on a special quasirandom cell of 90 atoms, at 0 K and without the entropy of mixing", "program": "The DFT code, and icet 4.0 for the arrangement", "known_error": "We have no test on such alloys, and in our tests on eight alloys of two metals, the mixing energy missed the measured or fitted one by 17 meV per atom on average, and by 48 in Cu–Au."}, "notes": ["In our tests two codes' mixing energies differed by up to 1.3 meV per atom, which here would be 0.06 eV in the interaction parameter.", "Neither end member was found to have moments, and the cell was calculated without spin.", "The cell holds only 2 Si atoms, so it is a rough stand-in for a random alloy.", "The distances are means over each shared site's 6 nearest atoms.", "The formation energy is relative to bcc Mo, diamond Si and trigonal Te."], "values": {"mixing_energy_meV_per_atom": 29.1, "interaction_parameter_eV_per_shared_site": 1.402, "formation_energy_eV_per_atom": -0.238, "density_g_per_cm3": 7.42, "volume_Å3_per_atom": 25.84, "volume_above_vegards_law_percent": 0.4, "mean_nearest_neighbour_distances_Å": {"Mo–Te": 2.73, "Si–Te": 2.73}}, "structure": {"cell": {"a": 3.562, "c": 14.107}, "sites": [[{"Mo": 0.933, "Si": 0.067}, "2c", "1/3", "2/3", 0.25], ["Te", "4f", "1/3", "2/3", 0.6234]], "relaxed_in": "r²SCAN+rVV10", "starting_structure": "one between the relaxed MoTe2 and SiTe2, both begun in the structure of MoTe2, which is a measured one from the Crystallography Open Database"}, "ground_state": {"method": "r²SCAN+rVV10", "program": "dft", "energy_above_hull_meV_per_atom": 54}, "notes_on_the_results": {"notes": ["The cell has no gap in r²SCAN+rVV10, so HSE06 wasn't run.", "SiTe2 keeps this space group, but differs much from MoTe2 in its atoms' places or its cell's shape, and the mixing energy and Vegard's law are taken from that form.", "By a learned potential, SiTe2 would distort in this structure and gain 281 meV per atom. Its energy and volume leave that out, while the alloy's cell was free to distort, so the mixing energy may be too low, and the departure from Vegard's law may be the distortion's.", "Among measured and predicted phases the hull is of MoTe2 (P6_3/mmc), Te and MoSi2 (I4/mmm), and lies 25 meV per atom below those end members.", "The mixing energy takes the end members on the cell's own k-points, and would be 29.1 meV per atom with them on their usual meshes. In our tests on small cells of metals, the k-points left errors of up to 4 meV per atom in the mixing energy.", "The structure is the supercell's average, in MoTe2's symmetry, and the atoms lie up to 0.23 Å from its sites. A learned potential took the relaxation's first steps, and DFT finished it."]}, "run_times": {"this_property": ["r²SCAN+rVV10 single point, 4 runs (6 atoms): from 2 s (98 k-points) to 15 s (120 k-points) on 4 vCPUs, summing to 31 s.", "r²SCAN+rVV10 relaxation, 3 runs (6 atoms): from 7 s (128 k-points, 3 steps) to 9 s (98 k-points, 7 steps) on 4 vCPUs, summing to 23 s.", "r²SCAN+rVV10 single point with band energies, 2 runs (6 atoms, 243 k-points): 5 s (bands at 14 k-points) and 13 s (bands at 91 k-points) on 4 vCPUs (Intel Xeon 6975P-C).", "r²SCAN+rVV10+SOC single point with band energies (6 atoms, 98 k-points, bands at 8 k-points): 23 s on 4 vCPUs (Intel Xeon Platinum 8488C).", "The learned potential PET-MAD, first guess at the structure, which DFT may not use (6 atoms): 10 s on 4 vCPUs (Intel Xeon).", "r²SCAN+rVV10 single point, 7 runs (6 atoms): from 8 s (243 k-points, light settings) to 82 s (720 k-points) on 4 vCPUs (Intel Xeon), summing to 3.5 min.", "r²SCAN+rVV10 single point (90 atoms, 48 k-points): 8.3 min on 16 vCPUs (Intel Xeon).", "r²SCAN+rVV10 relaxation, 3 runs (6 atoms): from 12 s (147 k-points, 4 steps) to 29 s (243 k-points, 12 steps) on 4 vCPUs (Intel Xeon), summing to 63 s.", "r²SCAN+rVV10 relaxation, 2 runs (7 steps): 13 s (6 atoms, 676 k-points) and 5.4 min (90 atoms, 2×2×2 k-mesh) on 16 vCPUs (Intel Xeon).", "r²SCAN+rVV10 single point with band energies (6 atoms, 400 k-points, bands at 152 k-points): 6 s on 16 vCPUs (Intel Xeon).", "r²SCAN+rVV10 single point with band energies (6 atoms, 15 k-points, bands at 7 k-points): 10 s on 4 vCPUs (Intel Xeon).", "The learned potential PET-MAD, relaxations of the shaken end members, with the choice of their supercell (90 atoms): 77 s on 4 vCPUs (Intel Xeon).", "HSE06 single point with band energies, 3 runs (6 atoms, bands at 7 k-points): from 30 s (128 k-points) to 37 s (15 k-points) on 16 vCPUs (Intel Xeon), summing to 97 s.", "icet and the learned potential PET-MAD, search for a special quasirandom structure, and its relaxation to start DFT from (90 atoms): 24 s on 4 vCPUs (Intel Xeon).", "r²SCAN+rVV10+SOC single point with band energies (6 atoms, 15 k-points, bands at 7 k-points): 23 s on 4 vCPUs (Intel Xeon).", "Together these used 4.8 vCPU-hours.", "Of these, the runs added for a random alloy's supercell (methods run: r²SCAN+rVV10, a learned potential, HSE06, r²SCAN+rVV10+SOC) used 4.7 vCPU-hours.", "A calculation may also rest on runs that weren't added for it.", "Its runs, timed or not, include those on its pure end members."]}}